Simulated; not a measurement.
{"step": "Ta(NH3)F* → Ta(NH2)F* + H*", "face": "ε-TaN(10-11)", "about": "Part of a network of reactions for the thermal atomic layer deposition of TaN on itself. The slab was cut from the crystal at rev-vdW-DF2's lattice (a = 5.210, c = 2.913 Å), and is 9.2 Å thick, with its lowest 58% of atoms held and N outermost. In rev-vdW-DF2 it had the lowest surface energy of 12 endings with the film's own formula, of 4 low-index faces that aren't polar, each in its smallest cell. In rev-vdW-DF2's tests of this slab with Cl, CO and an adatom, a finer k-mesh than the energies' moved an energy of adsorption by up to 0.02 eV (0.7%), a wider cell (where the site was the same) by 0.006 eV (0.3%), and more held layers by 0.03 eV (1.1%), where the percentages are of those energies' mean size. Vibrations are taken on a rigid slab, so by the reduced mass the stretch of a bond to one of its N, other than H's, can be a quarter or more too low. The film is taken to be this form of the crystal, though it may grow in another, or be amorphous.", "method": "Plane-wave PAW DFT in our DFT code. rev-vdW-DF2 made the structures and vibrations, from starts that learned potentials proposed, and r²SCAN+rVV10, optB88-vdW and RPBE are single points on those structures. optB88-vdW is close kin to rev-vdW-DF2, so their agreement shows little, and RPBE has no dispersion, so it binds large fragments too weakly. A star marks what is adsorbed. Each fragment is alone in its cell on a clean face, where a film that grows is crowded and rough. Energies are electronic, with no zero-point energy unless they say so. The slab is Ta48N48, with its lowest 56 atoms held, in a cell of 1.12 nm² by 25 Å, with a dipole correction. Its k-mesh is 2×2 shifted for structures and 3×3 shifted for energies, which are extrapolated from a Gaussian smearing of 0.2 eV. Each energy had a search for lower electronic states. rev-vdW-DF2's also tested for a magnet, and the other methods have spin only where it found one. Wavenumbers are with the slab held still, so by the reduced mass the stretch of a bond to one of its atoms is too low, by up to about half where that atom is much the lighter. Reactants and products are each at their lowest found, and apart, from runs that aren't among those timed here. Atoms count as bonded within 1.22 times the sum of their covalent radii plus 0.1 Å, and hollows of different stacking aren't told apart.", "search": "The learned potential PET-MAD began 18 scans and 40 guesses with the bonds half made, and refined the lowest, which it also tried at 24 other places. Another learned potential climbed from 32 copies of the lowest tops. DFT tried 3 of the lowest paths, and a lower one may exist. Moves between sites and conformers are taken to be faster than the step. One calculator jumped between all these structures, which is the likely cause of any warning on its trajectory's energy.", "known_errors": ["Against 15 barriers of small molecules on Ru, Rh, Ir and NiAl, derived from measurements (three are those of functionals that match molecular beams, one of them RPBE), the mean absolute error was 0.41 eV (46% of the mean size) in rev-vdW-DF2, 0.50 (55%) in r²SCAN+rVV10, 0.35 (39%) in optB88-vdW and 0.16 (18%) in RPBE. On average rev-vdW-DF2 put the 7 from the gas 0.56 eV (77%) too low, the 5 splittings on the surface 0.29 eV (31%) too low and the 3 recombinations 0.28 eV (22%) too high. In rev-vdW-DF2, 29 differences between them of over 0.2 eV (0.87 on average) were 58% off, and 86% had the right sign. So rev-vdW-DF2 missed our pass mark (0.2 eV and 25%, with differences under 50% off and 85% right in sign). RPBE met it. Trends between faces are barely tested. No measured case had a halogen, a precursor or a large ligand, or was on Mo or a silicide.", "In all 26 whole reactions that were checked against tabulated enthalpies (of metal halides, carbonyls and RuO₄), all four methods put the way from the gaseous precursor to the film too far uphill, by a mean 1.6 to 1.9 eV a molecule (47% to 57% of the mean size). Their spread doesn't show this error, and how it's shared among the steps is unknown.", "A random 162 steps were searched again on PET-MAD alone, about three times as hard and from another seed. In rev-vdW-DF2 its top was over 0.1 eV lower (about 14% of a typical barrier) in 24, and that much higher in 11. Only 10 of the lower ones were converged saddles that lead to the products, and those were at most 0.5 eV lower.", "As a test of the program alone, VASP made r²SCAN+rVV10 single points on the same structures for 1099 steps of smaller fragments without spin. Its barriers differed from our DFT code's by a mean 0.004 eV (0.6% of their mean size), and by at most 0.03."], "outcome": "The top is a saddle that was converged on DFT's forces, with a negative curvature along its mode. DFT relaxations from its two sides gave the structures before and after it. Those could stop at 0.05 eV/Å, so either may be a shelf and no true minimum.", "top_above_the_reactants_eV": {"rev-vdW-DF2": 0.54, "r²SCAN+rVV10": 0.59, "optB88-vdW": 0.62, "RPBE": 0.69, "range": "0.15 eV, 25% of their mean size (0.08 eV without RPBE)"}, "reaction_energy_eV": {"rev-vdW-DF2": -1.56, "r²SCAN+rVV10": -1.63, "optB88-vdW": -1.56, "RPBE": -1.38, "range": "0.25 eV, 16% of their mean size (0.07 eV without RPBE)", "signs": "agree"}, "rates": {"about": "By transition-state theory, at kT/h over the highest in free energy of the top and the two sides, with no tunnelling, diffusion or count of equivalent paths. Where two fragments meet, a constant is per site, and is to be multiplied by both coverages. The adsorbate's atoms vibrate harmonically on a rigid slab, with imaginary modes and those under 50 cm⁻¹ raised to that, which understates the entropy of what is loosely bound.", "°C": [200, 300, 400], "forward": {"rev-vdW-DF2_zero_point_change_to_the_top_eV": -0.14, "rev-vdW-DF2_prefactor_over_the_top_at_300_°C_per_s": "1.6e+12", "log10_rate_constant_per_s": {"rev-vdW-DF2": [8.0, 8.7, 9.3], "r²SCAN+rVV10": [7.5, 8.3, 8.9], "optB88-vdW": [7.2, 8.1, 8.7], "RPBE": [6.4, 7.4, 8.1], "range": [1.6, 1.3, 1.2], "range_without_RPBE": [0.8, 0.6, 0.6]}}, "backward": {"rev-vdW-DF2_zero_point_change_to_the_top_eV": -0.03, "rev-vdW-DF2_prefactor_over_the_top_at_300_°C_per_s": "9.6e+12", "log10_rate_constant_per_s": {"rev-vdW-DF2": [-9.1, -5.2, -2.5], "r²SCAN+rVV10": [-10.3, -6.2, -3.3], "optB88-vdW": [-9.9, -5.9, -3.0], "RPBE": [-8.7, -4.9, -2.2], "range": [1.6, 1.3, 1.1], "range_without_RPBE": [1.2, 1.0, 0.8]}}}, "in_rev-vdW-DF2": {"apart": {"Ta(NH3)F*": "Ta to 2 N and 4 Ta", "Ta(NH2)F*": "Ta to 2 N and 4 Ta; N to 1 Ta", "H*": "H to 2 Ta"}, "along_the_path": {"before": {"eV_against_the_top_on_the_structures_mesh": -0.23, "parting_N3–H6_Å": 1.05, "bonded": "Ta to 2 N and 4 Ta; N to 1 Ta"}, "top": {"eV_against_the_top_on_the_structures_mesh": 0.0, "parting_N3–H6_Å": 1.28, "bonded": "Ta to 2 N and 4 Ta; N to 1 Ta; H to 1 Ta"}, "after": {"eV_against_the_top_on_the_structures_mesh": -1.36, "parting_N3–H6_Å": 2.76, "bonded": "Ta to 2 N and 4 Ta; N to 1 Ta; H to 1 N"}}, "at_the_top": {"bonds_to_the_slab_Å": {"Ta1–N(s)": [1.96, 2.08], "Ta1–Ta(s)": [2.82, 2.95, 3.08, 3.43], "N3–Ta(s)": [2.3], "H6–Ta(s)": [2.11]}, "own_bonds_Å": {"Ta1–F2": 1.92, "Ta1–N3": 2.45, "N3–H4": 1.03, "N3–H5": 1.02, "N3–H6": 1.28}, "bader_charge_e": 0.87, "bader_charges_e": {"Ta1": 1.6, "F2": -0.7, "N3": -1.25, "H4": 0.38, "H5": 0.39, "H6": 0.45}, "work_function_eV": {"clean": 4.28, "with_it": 4.14}, "d_band_centre_of_the_bonded_atoms_when_clean_eV": 0.95, "largest_move_of_a_slab_atom_Å": 0.19, "wavenumbers_cm-1": "1294i 59 101 127 147 169 184 328 468 493 596 663 790 1371 1454 1547 3330 3427", "structure_Å": "Ta1 0.00 0.00 1.02; F2 -0.25 0.12 2.92; N3 2.24 0.77 1.66; H4 1.96 1.70 1.99; H5 2.41 0.17 2.47; H6 3.38 1.05 1.15; Ta(s) -1.63 0.24 -1.27; Ta(s) 0.32 2.85 -0.87; Ta(s) 0.38 -2.43 -0.85; N(s) 0.44 0.81 -0.85; Ta(s) 2.51 0.12 -0.53; N(s) -1.15 -1.34 0.17"}}, "run_times": ["a search for a fragment's poses with the learned potential PET-MAD (102 atoms): 543 s on 16 vCPUs (AMD EPYC).", "a search for a step's saddles with the learned potential PET-MAD (102 atoms): 2,051 s on 16 vCPUs (Intel Xeon).", "rev-vdW-DF2 search for a saddle and its ends in our DFT code, with the learned potential PET-MAD choosing the steps, 2 runs (102 atoms): 1,359 to 2,079 s each on 16 vCPUs (AMD EPYC, Intel Xeon).", "rev-vdW-DF2 relaxation of a slab in our DFT code (96 atoms): 72 s on 16 vCPUs (AMD EPYC).", "rev-vdW-DF2 single point on a slab in our DFT code, with a search for lower electronic states, 3 runs (96 to 102 atoms): 51 to 1,028 s each on 16 vCPUs (Intel Xeon).", "r²SCAN+rVV10 single point on a slab in our DFT code, with a search for lower electronic states, 2 runs (96 to 102 atoms): 514 to 1,386 s each on 16 vCPUs (Intel Xeon).", "optB88-vdW single point on a slab in our DFT code, with a search for lower electronic states, 2 runs (96 to 102 atoms): 78 to 95 s each on 16 vCPUs (AMD EPYC).", "RPBE single point on a slab in our DFT code, with a search for lower electronic states, 2 runs (96 to 102 atoms): 125 to 153 s each on 16 vCPUs (AMD EPYC, Intel Xeon).", "searches for saddles and their ends with a learned potential, and not DFT (102 atoms): 31 s on one shared H100.", "rev-vdW-DF2 force constants of an adsorbate by finite differences in our DFT code (102 atoms): 1,932 s on 16 vCPUs (Intel Xeon)."]}